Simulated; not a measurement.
{"formula": "Y6UO12", "space_group": "R-3", "property": "spin–orbit splittings at the band edges", "method": {"name": "r²SCAN with spin–orbit coupling", "program": "dft", "known_error": "In our tests on 11 semiconductors with no atom heavier than tellurium, r²SCAN's split-off energies were typically 5% under the measured ones (in Carrier and Wei, arXiv:cond-mat/0403409), while its gaps are usually too narrow, and its spin splittings have had only one test against measurement (Sakano et al., arXiv:1205.3005)."}, "notes": ["The bands, and so the gap, were made self-consistent with spin–orbit coupling, with no atom moved.", "The crystal has an inversion, which with time reversal keeps every level twofold, so no band's spins are split.", "Coordinates of k are in the reciprocal axes of the conventional cell.", "The remaining notes are on the crystal's structure and ground state.", "Where empty 5f levels set the gap, that in r²SCAN can be far narrower than a hybrid functional's, and we haven't tested it against measurement.", "With spin–orbit coupling a gap in r²SCAN is usually too narrow, so it needn't be nearer the real one than the gap without."], "values": {"r²SCAN_gap_without_the_coupling_eV": 2.17, "r²SCAN_gap_with_the_coupling_eV": 2.02, "valence_top_at": "Γ", "conduction_bottom_at": "zone-boundary point k = (0, 1, 0.5)", "valence_spin_splitting_meV": 0, "valence_spin_splitting_coefficient_α_eV_Å": 0, "conduction_spin_splitting_meV": 0, "conduction_spin_splitting_coefficient_α_eV_Å": 0}, "structure": {"cell": {"a": 9.945, "c": 9.373}, "sites": [["Y", "18f", 0.0376, 0.2511, 0.6417], ["U", "3a", 0, 0, 0], ["O", "18f", 0.03, 0.2205, 0.3978], ["O", "18f", 0.0358, 0.1958, 0.887]], "relaxed_in": "r²SCAN", "starting_structure": "a calculated one from the Materials Project"}, "ground_state": {"method": "r²SCAN", "program": "dft", "energy_above_hull_meV_per_atom": 0, "magnetic_order": "none"}, "notes_on_the_results": {"notes": ["Without the coupling, neither edge is a threefold level that lies clear of the other bands, so no split-off energy is given."]}, "run_times": {"this_property": ["r²SCAN+SOC single point with band energies (19 atoms, 54 k-points, with a search for the band edges over many further k-points): 4.5 min on 16 vCPUs (AMD EPYC)."]}}